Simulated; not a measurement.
{"formula": "GeS", "space_group": "Pnma", "property": "the electronic and static permittivities, Born charges and optical vibrations at Γ", "method": {"name": "the dielectric response, starting from the crystal as relaxed in PBE", "program": "our DFT code", "run_in": "PBE", "as_run": ["Our DFT code calculated the response to a field and the vibrations at Γ by perturbation theory in PBE, for the relaxed crystal. The k-mesh may be coarse for the vibrations. It wasn't refined further, since a small error in their forces would change the static permittivity by under 4%."], "by_quantity": ["birefringence: PBE, of the electrons alone, at long wavelengths; in size", "refractive index: PBE, of the electrons alone, at long wavelengths"], "in_general": "Perturbation theory gives the electronic permittivity and, except in most magnets, the Born charges. Where it can't take the ground state's functional, another stands in. Harmonic vibrations give the ions' part. Against measurements, r²SCAN's electronic permittivity was typically 5% off (HSE06's 2%), at worst 31% high or 66% low, and the top frequency 3%. Across 120 crystals, r²SCAN's static permittivity was typically 4% off below 20, and 21% above. Our DFT code gives the electrons' response and force constants. A repeat uses VASP. Our own scripts take slopes where runs give only forces or Berry phases, impose symmetry and sum rules, find the modes, and apply Gonze and Lee's formulas.", "caveats": ["In our tests r²SCAN's ε∞ was 7% above measurement in GaAs, but 29% in Cu₂O, whose band edge has d states."]}, "notes": ["Our DFT code calculated the response to a field and the vibrations at Γ by perturbation theory in PBE, for the relaxed crystal. The k-mesh may be coarse for the vibrations. It wasn't refined further, since a small error in their forces would change the static permittivity by under 4%."], "caution": "Some of these results are doubtful; see the notes after them.", "structure": {"cell": {"a": 10.783, "b": 3.665, "c": 4.46}, "sites": [["Ge", "4c", 0.1259, 0.25, 0.1352], ["S", "4c", 0.347, 0.25, 0.9971]], "relaxed_in": "PBE", "starting_structure": "a measured one from the Crystallography Open Database"}, "values": {"electronic_permittivity": 11.23, "static_permittivity": 19.1, "refractive_index": 3.35, "birefringence": 0.103, "lowest_optical_vibration_at_Γ_in_cm⁻¹": 38, "highest_vibration_at_Γ_without_the_longitudinal_shift_in_cm⁻¹": 321, "highest_vibration_at_Γ_with_the_longitudinal_shift_in_cm⁻¹": 321}, "notes_on_the_results": {"notes": ["Electronic permittivity ε∞, with the ions held: 11.06 along a, 11.65 along b and 10.96 along c, with a mean of 11.23. Well below the gap and above the vibrations, the mean gives a refractive index of 3.350, and the birefringence is 0.103. Light that passes straight through the layers has indices of 3.311 and 3.414, which differ by 0.103. In PBE, whose gaps are usually too narrow, the least direct gap is only 1.24 eV, so the index and the figures that follow from it may be too large. In our tests r²SCAN's ε∞ was 7% above measurement in GaAs, but 29% in Cu₂O, whose band edge has d states.", "Born charges in e, as means over directions: Ge +2.67 (principal values +2.14, +2.89 and +2.96), S −2.67 (principal values −3.37, −2.96 and −1.66).", "Static permittivity, with the ions free and the cell held: 17.2 along a, 22.2 along b and 18.0 along c, with a mean of 19.1. For a field straight across the layers it is 17.2. Of the 7.89 that the ions add to the mean, 3.51 comes from the vibration at 205 cm⁻¹ (kinetic energy 69% S and 31% Ge), 1.57 from that at 260 cm⁻¹ (74% S and 26% Ge) and 1.42 from that at 244 cm⁻¹ (72% S and 28% Ge). The lowest vibration that adds 0.1 or more is at 104 cm⁻¹ (73% Ge and 27% S), and adds 0.76. The polar vibrations' mean frequency, weighted by what each adds and taken over inverse squares, is 186 cm⁻¹.", "Optical vibrations at Γ, without the longitudinal shift, run from 38 to 321 cm⁻¹, and number 21. The lowest one's kinetic energy is 71% Ge and 29% S, and the highest one's 74% S and 26% Ge. With the field that a long polar wave brings, the polar vibrations reach 315 cm⁻¹ at most, so the highest frequency is still the 321 of one that isn't polar."], "on_the_method": {"caveats": ["In PBE, whose gaps are usually too narrow, the least direct gap is only 1.24 eV, so the index and the figures that follow from it may be too large."]}}, "run_times": {"this_calculation": ["Our DFT code, PBE DFPT Γ-point phonons, permittivity and Born charges with their ground state (8 atoms, 120 k-points, 288-point k-mesh for the field's response in a reduced basis): 95 s on 16 vCPUs (AMD EPYC)."]}}